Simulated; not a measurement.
{"formula": "Y2RuSn", "space_group": "P4/mmm", "property": "plasma frequency and Fermi velocity", "method": {"name": "r²SCAN", "program": "The DFT code and BoltzTraP2 26.3.1", "known_error": "In our tests on 28 metals, its plasma frequencies missed the measured ones by 13% in the median and were mostly too high, most of all in the magnets Fe and FeSn, at 1.7 and 2.6 times the measured."}, "notes": ["BoltzTraP2 interpolated the bands from 216 irreducible k-points. The sums over the Fermi surface are at 300 K, without spin–orbit coupling. The plasma frequency is Drude's, unscreened. All electrons are taken to have one mean free path λ, which isn't calculated. Correlations that make electrons heavier are left out."], "values": {"plasma_frequency_eV": 4.08, "rms_fermi_velocity_1e5_m_per_s": 6.23, "resistivity_times_mean_free_path_1e-16_ohm_m2": 20.5, "lowest_plasma_frequency_eV": 3.88, "highest_plasma_frequency_eV": 4.17, "resistivity_times_mean_free_path_along_best_axis_1e-16_ohm_m2": 20.1, "resistivity_times_mean_free_path_along_worst_axis_1e-16_ohm_m2": 21.4}, "structure": {"cell": {"a": 3.405, "c": 8.062}, "sites": [["Y", "2g", 0, 0, 0.2066], ["Ru", "1c", 0.5, 0.5, 0], ["Sn", "1d", 0.5, 0.5, 0.5]], "relaxed_in": "r²SCAN", "starting_structure": "a calculated one from the Alexandria database"}, "ground_state": {"method": "r²SCAN", "program": "dft", "energy_above_hull_meV_per_atom": 108, "magnetic_order": "none"}, "notes_on_the_results": {"notes": ["The plasma frequency is 4.17 eV in the ab plane and 3.88 along c, with a root mean square of 4.08. On their own k-mesh, these sums have 0.38 states per eV and atom at the Fermi level.", "The resistivity times λ is 20.1 × 10⁻¹⁶ Ω m² in the ab plane and 21.4 along c, with a harmonic mean of 20.5."]}, "run_times": {"this_property": ["r²SCAN single point with band energies, 3 runs (4 atoms, 486 k-points): from 11 s (bands at 90 k-points) to 13 s (bands at 320 k-points) on 4 vCPUs (AMD EPYC), summing to 37 s.", "BoltzTraP2, band interpolation and Boltzmann transport, 2 runs (4 atoms, 3 bands): 8 s (90 irreducible k-points) and 10 s (216 irreducible k-points) on 4 vCPUs (AMD EPYC).", "Together these used 3.7 vCPU-minutes."]}}